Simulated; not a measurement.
{"formula": "Dy4MgRh", "space_group": "F-43m", "property": "surface energy and work function", "of": {"face": "(1 1 0)", "termination": "Mg, with Rh at 0.56 Å, 5 Dy at 1.49 Å and Dy6Mg2Rh2 at 3.30 Å beneath it as cut"}, "method": {"name": "r²SCAN on a slab", "program": "our DFT code", "known_error": "In our r²SCAN tests, work functions were 0.2 eV too low on average and up to 0.7 (37 faces of 16 crystals), and five elements' mean surface energies within 21% of measurement; compounds' are untested."}, "notes": ["The surface stress is rough: in our test on one face of a metal, it went from 0.8 to 1.9 N/m with the mesh and the thickness.", "The cut isn't flat, but goes round some atoms.", "The cut breaks 19.7 Dy–Dy (3.51 to 3.68 Å), 10.6 Dy–Mg (3.49 to 3.54 Å), 9.1 Dy–Rh (2.80 to 3.51 Å) and 4.5 Mg–Mg (3.06 Å) bonds per nm², for the two new faces together.", "The slab is bare and stoichiometric. A learned potential (PET-OMat) chose its cut and starting positions, from which r²SCAN relaxed it. A reconstruction may have been missed, and no other thickness was tried.", "The remaining notes are on the crystal's structure and ground state.", "Dy is calculated as trivalent, with its 4f electrons held in the core, so their moment and levels are left out. Its PAW file is pslibrary's, regenerated with an added f projector that was set by agreement with VASP."], "values": {"surface_energy_J_per_m2": 1.18, "work_function_eV": 3.32, "tensile_surface_stress_averaged_over_directions_N_per_m": 0.6, "outer_atoms_move_out_from_slab_middle_A": {"Mg": -0.06}}, "structure": {"cell": {"a": 13.66}, "sites": [["Dy", "16e", 0.0962, 0.0962, 0.0962], ["Dy", "24f", 0.3143, 0, 0], ["Dy", "24g", 0.5626, 0.25, 0.25], ["Mg", "16e", 0.3291, 0.3291, 0.3291], ["Rh", "16e", 0.8918, 0.8918, 0.8918]], "relaxed_in": "r²SCAN", "starting_structure": "a calculated one from the Materials Project", "slab": {"atoms": 72, "thickness_A": 14.5, "surface_cell": {"a": 9.66, "b": 13.66, "gamma": 90.0}}}, "ground_state": {"method": "r²SCAN", "program": "our DFT code", "energy_above_hull_meV_per_atom": 0, "magnetic_order_without_4f_moments": "none"}, "notes_on_the_results": {"notes": ["Another cut of this face gives 1.22 J/m²."]}, "run_times": {"this_property": ["The learned potential PET-OMat, first guess at the structure, which DFT may not use (24 atoms): 7 s on 4 vCPUs (AMD EPYC).", "The learned potential PET-OMat, screening and relaxations of candidate slabs, 3 runs (at most 112 atoms): from 58 s (1 face) to 2.0 min (8 faces) on 16 vCPUs (Intel Xeon), summing to 4.7 min.", "Our DFT code, r²SCAN relaxation in a fixed cell, 5 runs (cell with vacuum): from 31 s (48 atoms, 16 k-points, 5 steps) to 2.3 min (48 atoms, 16 k-points, 6 steps) on 16 vCPUs, summing to 8.6 min.", "Our DFT code, r²SCAN single point, 8 runs: from 82 s (48 atoms, 36 k-points, cell with vacuum) to 5.3 min (72 atoms, 24 k-points, cell with vacuum) on 16 vCPUs, summing to 22 min.", "Together these used 9.4 vCPU-hours.", "These runs were for 5 cuts of its faces together."]}}